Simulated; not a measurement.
{"formula": "KNaTiO3", "space_group": "C2/c", "property": "dielectric response", "method": {"name": "r²SCAN perturbation theory, at 0 K", "program": "dft", "known_error": "In our tests against measurements, in r²SCAN, electronic permittivities under 5, in transition metals' compounds, were typically 10% off (4 crystals), and static ones under 20 were 4% off (85, mostly measured at room temperature)."}, "notes": ["The indices and the reflectance, at normal incidence, hold well below the gap and above the vibrations, and the polarisability is by Clausius and Mossotti's relation. A single permittivity is a mean over directions, and the single index and the reflectance follow from the mean electronic permittivity. The principal indices are listed lowest first, and the birefringence is their spread.", "Tensors have x along a and y in the plane of a and b, and a Born tensor is that of the atom at its site's listed position, with a row for each direction of the field. An element's sites are numbered in the structure's order.", "The listed frequencies are harmonic, at Γ and transverse, with each degenerate set given once. Stability away from Γ wasn't calculated.", "The remaining notes are on the crystal's structure and ground state.", "In a wide-gap oxide of Ti, V, Nb, Ta, Mo or W, the gap in r²SCAN is typically 0 to 15% below the measured edge of absorption, by our tests."], "values": {"static_permittivity": 10.5, "electronic_permittivity": 3.12, "ionic_permittivity": 7.34, "refractive_index": 1.77, "principal_refractive_indices": [1.652, 1.754, 1.887], "birefringence": 0.235, "reflectance_below_the_gap": 0.077, "electronic_polarisability_Å3_per_formula_unit": 8.45, "static_permittivity_tensor": [[8.32, 0, -2.01], [0, 7.79, 0], [-2.01, 0, 15.3]], "electronic_permittivity_tensor": [[2.74, 0, -0.1], [0, 3.08, 0], [-0.1, 0, 3.55]], "born_charges_e": [{"site": "K", "mean": 1.18, "tensor": [[1.17, 0, 0.03], [0, 1.21, 0], [0.03, 0, 1.17]]}, {"site": "Na", "mean": 1.12, "tensor": [[1.3, 0, 0.01], [0, 1.08, 0], [0.04, 0, 0.97]]}, {"site": "Ti", "mean": 3.64, "tensor": [[2.43, 0, -0.47], [0, 3.24, 0], [-0.57, 0, 5.25]]}, {"site": "O1", "mean": -1.84, "tensor": [[-1.18, 0, 0.09], [0, -3.05, 0], [0.19, 0, -1.28]]}, {"site": "O2", "mean": -2.05, "tensor": [[-1.86, 0.14, 0.18], [0.24, -1.24, 0.54], [0.16, 0.87, -3.05]]}], "infrared_active_frequencies_cm-1": [101, 125, 133, 158, 218, 232, 252, 285, 344, 359, 399, 456, 596, 677, 768], "permittivity_that_each_adds": [0.71, 1.01, 0.48, 0.19, 0.87, 0.4, 0.21, 0.28, 0.74, 1.77, 0.0, 0.02, 0.32, 0.12, 0.21], "other_optical_frequencies_cm-1": [71, 105, 135, 138, 198, 212, 225, 239, 247, 260, 308, 342, 416, 428, 521, 633, 646, 806], "highest_polar_longitudinal_frequency_cm-1": 866}, "structure": {"cell": {"a": 5.763, "b": 10.953, "c": 5.457, "beta": 97.42}, "sites": [["K", "4e", 0, 0.237, 0.25], ["Na", "4e", 0, 0.9227, 0.25], ["Ti", "4e", 0, 0.5532, 0.25], ["O", "4e", 0, 0.7142, 0.25], ["O", "8f", 0.215, 0.4755, 0.4959]], "relaxed_in": "r²SCAN", "starting_structure": "a calculated one from the Materials Project"}, "ground_state": {"method": "r²SCAN", "program": "dft", "energy_above_hull_meV_per_atom": 0, "magnetic_order": "none"}, "notes_on_the_results": {"notes": ["Of the 7.34 that the ions add to the mean permittivity, 1.77 comes from the vibration at 359 cm⁻¹ (kinetic energy 83% O and 13% Ti), 1.01 from that at 125 cm⁻¹ (73% K and 17% O) and 0.87 from that at 218 cm⁻¹ (79% O and 19% Na). The lowest vibration that adds 0.1 or more is at 101 cm⁻¹ (70% K and 13% O), and adds 0.71. The polar vibrations' mean frequency, weighted by what each adds and taken over inverse squares, is 181 cm⁻¹.", "The lowest optical vibration's kinetic energy is 52% O and 32% K, and the highest one's 76% O and 24% Ti.", "The structure's symmetry forbids piezoelectricity."]}, "run_times": {"this_property": ["r²SCAN DFPT Γ-point phonons, permittivity and Born charges with their ground state (12 atoms, 64 k-points, further k-points of its own for the field's response): 21 s on 16 vCPUs (AMD EPYC)."]}}